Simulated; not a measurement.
{"step": "Mo(N(CH3)2)4* + O* → Mo(CH3NCH2)(N(CH3)2)3* + OH*", "face": "Mo(110)", "about": "Part of a network of reactions for the thermal atomic layer deposition of Mo on itself. The slab was cut from the crystal at rev-vdW-DF2's lattice (a = 3.149 Å), and is 6.7 Å thick, with its lowest 50% of atoms held. In rev-vdW-DF2's tests of this slab with Cl, CO and an adatom, a finer k-mesh than the energies' moved an energy of adsorption by up to 0.03 eV (1.5%), a wider cell (where the site was the same) by 0.02 eV (0.8%), and more held layers by 0.02 eV (0.9%), where the percentages are of those energies' mean size. ", "method": "Plane-wave PAW DFT in our DFT code. rev-vdW-DF2 made the structures and vibrations, from starts that learned potentials proposed, and r²SCAN+rVV10, optB88-vdW and RPBE are single points on those structures. optB88-vdW is close kin to rev-vdW-DF2, so their agreement shows little, and RPBE has no dispersion, so it binds large fragments too weakly. A star marks what is adsorbed. Each fragment is alone in its cell on a clean face, where a film that grows is crowded and rough. Energies are electronic, with no zero-point energy unless they say so. The slab is Mo100, with its lowest 50 atoms held, in a cell of 1.75 nm² by 25 Å, with a dipole correction. Its k-mesh is 2×2 shifted for structures and 3×3 for energies, which are extrapolated from a Gaussian smearing of 0.2 eV. Each energy had a search for lower electronic states. rev-vdW-DF2's also tested for a magnet, and the other methods have spin only where it found one. Wavenumbers are with the slab held still, so by the reduced mass the stretch of a bond to one of its atoms is too low, by up to about half where that atom is much the lighter. Reactants and products are each at their lowest found, and apart, from runs that aren't among those timed here. For a metal complex that any cycle doses, a whole silane, H2, O2, O3 and N2O, that is only among the forms in which it lands from the gas. Atoms count as bonded within 1.22 times the sum of their covalent radii plus 0.1 Å, and hollows of different stacking aren't told apart.", "search": "The learned potential PET-MAD began 18 scans and 40 guesses with the bonds half made, and refined the lowest, which it also tried at 24 other places. Another learned potential climbed from 32 copies of the lowest tops. DFT tried 3 of the lowest paths, and a lower one may exist. Moves between sites and conformers are taken to be faster than the step. One calculator jumped between all these structures, which is the likely cause of any warning on its trajectory's energy.", "known_errors": ["Against 15 barriers of small molecules on Ru, Rh, Ir and NiAl, derived from measurements (three are those of functionals that match molecular beams, one of them RPBE), the mean absolute error was 0.41 eV (46% of the mean size) in rev-vdW-DF2, 0.50 (55%) in r²SCAN+rVV10, 0.35 (39%) in optB88-vdW and 0.16 (18%) in RPBE. On average rev-vdW-DF2 put the 7 from the gas 0.56 eV (77%) too low, the 5 splittings on the surface 0.29 eV (31%) too low and the 3 recombinations 0.28 eV (22%) too high. In rev-vdW-DF2, 29 differences between them of over 0.2 eV (0.87 on average) were 58% off, and 86% had the right sign. So rev-vdW-DF2 missed our pass mark (0.2 eV and 25%, with differences under 50% off and 85% right in sign). RPBE met it. Trends between faces are barely tested. No measured case had a halogen, a precursor or a large ligand, or was on Mo or a silicide.", "In all 26 whole reactions that were checked against tabulated enthalpies (of metal halides, carbonyls and RuO₄), all four methods put the way from the gaseous precursor to the film too far uphill, by a mean 1.6 to 1.9 eV a molecule (47% to 57% of the mean size). Their spread doesn't show this error, and how it's shared among the steps is unknown.", "A random 162 steps were searched again on PET-MAD alone, about three times as hard and from another seed. In rev-vdW-DF2 its top was over 0.1 eV lower (about 14% of a typical barrier) in 24, and that much higher in 11. Only 10 of the lower ones were converged saddles that lead to the products, and those were at most 0.5 eV lower.", "As a test of the program alone, VASP made r²SCAN+rVV10 single points on the same structures for 1099 steps of smaller fragments without spin. Its barriers differed from our DFT code's by a mean 0.004 eV (0.6% of their mean size), and by at most 0.03."], "outcome": "The top is a saddle that was converged on DFT's forces, with a negative curvature along its mode. DFT relaxations from its two sides gave the structures before and after it. Those could stop at 0.05 eV/Å, so either may be a shelf and no true minimum.", "top_above_the_reactants_eV": {"rev-vdW-DF2": 1.25, "r²SCAN+rVV10": 1.31, "optB88-vdW": 1.38, "RPBE": 1.34, "range": "0.13 eV, 10% of their mean size (0.13 eV without RPBE)"}, "reaction_energy_eV": {"rev-vdW-DF2": -0.09, "r²SCAN+rVV10": -0.13, "optB88-vdW": 0.04, "RPBE": -0.01, "range": "0.17 eV, of values near zero (0.17 eV without RPBE)", "signs": "differ"}, "rates": {"about": "By transition-state theory, at kT/h over the highest in free energy of the top and the two sides, with no tunnelling, diffusion or count of equivalent paths. Where two fragments meet, a constant is per site, and is to be multiplied by both coverages. The adsorbate's atoms vibrate harmonically on a rigid slab, with imaginary modes and those under 50 cm⁻¹ raised to that, which understates the entropy of what is loosely bound.", "°C": [200, 300, 400], "forward": {"rev-vdW-DF2_zero_point_change_to_the_top_eV": -0.19, "rev-vdW-DF2_prefactor_over_the_top_at_300_°C_per_s": "1.5e+13", "log10_rate_constant_per_s": {"rev-vdW-DF2": [1.9, 3.9, 5.4], "r²SCAN+rVV10": [1.3, 3.4, 4.9], "optB88-vdW": [0.5, 2.8, 4.4], "RPBE": [0.9, 3.1, 4.7], "range": [1.4, 1.1, 1.0], "range_without_RPBE": [1.4, 1.1, 1.0]}}, "backward": {"rev-vdW-DF2_zero_point_change_to_the_top_eV": -0.11, "rev-vdW-DF2_prefactor_over_the_top_at_300_°C_per_s": "1.7e+13", "log10_rate_constant_per_s": {"rev-vdW-DF2": [0.2, 2.5, 4.1], "r²SCAN+rVV10": [-0.9, 1.6, 3.3], "optB88-vdW": [0.1, 2.4, 4.1], "RPBE": [0.0, 2.3, 4.0], "range": [1.1, 0.9, 0.8], "range_without_RPBE": [1.1, 0.9, 0.8]}}}, "in_rev-vdW-DF2": {"apart": {"Mo(N(CH3)2)4*": "Mo to 4 Mo; N to 1 Mo (×3)", "O*": "O to 3 Mo", "Mo(CH3NCH2)(N(CH3)2)3*": "Mo to 4 Mo; C to 3 Mo; H to 1 Mo; N to 1 Mo (×3); C to 1 Mo", "OH*": "O to 3 Mo"}, "along_the_path": {"before": {"eV_against_the_top_on_the_structures_mesh": -1.26, "parting_C34–H36_Å": 1.1, "forming_H36–O38_Å": 2.29, "bonded": "Mo to 4 Mo; N to 1 Mo (×3); O to 3 Mo"}, "top": {"eV_against_the_top_on_the_structures_mesh": 0.0, "parting_C34–H36_Å": 1.48, "forming_H36–O38_Å": 1.24, "bonded": "Mo to 4 Mo; N to 1 Mo (×3); C to 2 Mo; H to 1 Mo (×2); O to 3 Mo"}, "after": {"eV_against_the_top_on_the_structures_mesh": -1.09, "parting_C34–H36_Å": 3.25, "forming_H36–O38_Å": 0.97, "bonded": "Mo to 4 Mo; N to 1 Mo (×3); C to 1 Mo; C to 3 Mo; H to 1 Mo; O to 3 Mo"}}, "at_the_top": {"bonds_to_the_slab_Å": {"Mo1–Mo(s)": [2.5, 2.88, 3.0, 3.07], "N6–Mo(s)": [2.16], "N24–Mo(s)": [2.18], "N33–Mo(s)": [2.18], "C34–Mo(s)": [2.52, 2.54], "H35–Mo(s)": [2.0], "H36–Mo(s)": [1.96], "O38–Mo(s)": [2.08, 2.11, 2.24]}, "own_bonds_Å": {"Mo1–N6": 2.41, "C2–N6": 1.47, "N6–C7": 1.48, "Mo1–N15": 2.0, "C11–N15": 1.46, "N15–C16": 1.44, "Mo1–N24": 2.21, "C20–N24": 1.47, "N24–C25": 1.48, "Mo1–N33": 2.3, "C29–N33": 1.48, "N33–C34": 1.48, "C34–H35": 1.14, "H36–O38": 1.24}, "bader_charge_e": -1.98, "bader_charges_e": {"Mo1": 1.11, "C2": 0.3, "N6": -1.07, "C7": 0.3, "C11": 0.31, "N15": -1.04, "C16": 0.34, "C20": 0.23, "N24": -1.1, "C25": 0.29, "C29": 0.3, "N33": -1.05, "C34": -0.08, "O38": -1.12}, "work_function_eV": {"clean": 4.84, "with_it": 3.64}, "d_band_centre_of_the_bonded_atoms_when_clean_eV": -0.2, "largest_move_of_a_slab_atom_Å": 0.24, "wavenumbers_cm-1": "1382i 42 51 71 74 92 97 111 124 131 152 165 171 185 188 198 200 206 219 228 238 239 259 262 268 304 308 314 327 350 354 382 388 400 445 449 455 498 504 517 546 578 684 868 884 898 902 919 975 981 1024 1027 1039 1044 1050 1066 1071 1079 1082 1089 1099 1104 1137 1140 1151 1156 1205 1216 1331 1340 1373 1375 1380 1381 1390 1391 1397 1401 1411 1411 1414 1423 1423 1428 1436 1440 1447 1450 1467 1487 1596 2465 2693 2773 2774 2783 2837 2838 2842 2856 2869 2872 2873 2883 2887 2890 2900 2911 2913 2929 2965 3013 3046 3127", "structure_Å": "Mo1 0.00 0.00 2.21; C2 3.10 -0.37 2.76; H3 3.01 0.61 2.25; H4 3.07 -0.15 3.85; H5 4.10 -0.81 2.55; N6 2.02 -1.29 2.36; C7 2.25 -2.49 3.21; H8 1.90 -2.32 4.25; H9 1.77 -3.38 2.81; H10 3.33 -2.71 3.25; C11 0.51 0.60 4.84; H12 -0.09 1.28 5.47; H13 1.42 0.32 5.41; H14 -0.09 -0.33 4.71; N15 0.84 1.21 3.56; C16 1.60 2.42 3.73; H17 1.04 3.19 4.30; H18 1.87 2.84 2.75; H19 2.54 2.23 4.29; C20 -2.79 -1.65 2.56; H21 -3.27 -0.77 2.07; H22 -3.32 -2.58 2.23; H23 -2.99 -1.56 3.65; N24 -1.37 -1.73 2.23; C25 -0.89 -2.92 2.97; H26 0.05 -3.28 2.54; H27 -1.62 -3.74 2.88; H28 -0.75 -2.71 4.05; C29 -2.75 1.48 3.26; H30 -3.14 0.48 3.44; H31 -2.31 1.84 4.21; H32 -3.60 2.14 3.01; N33 -1.73 1.52 2.20; C34 -1.34 2.94 2.09; H35 -0.20 2.99 1.93; H36 -2.06 4.20 1.80; H37 -1.38 3.41 3.10; O38 -2.39 5.32 1.39; Mo(s) -0.99 -1.69 0.09; Mo(s) -1.90 0.95 0.10; Mo(s) 1.75 -1.58 0.24; Mo(s) 0.85 0.91 0.04; Mo(s) -2.76 3.53 0.09; Mo(s) 0.01 3.44 0.00; Mo(s) -3.76 6.12 0.05; Mo(s) -0.95 6.09 0.05"}}, "notes": ["Whatever has over nine atoms other than H is in a wider cell than the rest. Each energy is taken against its own cell's clean slab."], "run_times": ["a search for a fragment's poses with the learned potential PET-MAD (137 atoms): 849 s on 16 vCPUs (AMD EPYC).", "a search for a step's saddles with the learned potential PET-MAD (138 atoms): 1,789 s on 16 vCPUs (AMD EPYC).", "rev-vdW-DF2 search for a saddle and its ends in our DFT code, with the learned potential PET-MAD choosing the steps (138 atoms): 2,012 s on 16 vCPUs (AMD EPYC).", "rev-vdW-DF2 relaxation of a slab in our DFT code (100 atoms): 112 s on 16 vCPUs (AMD EPYC).", "rev-vdW-DF2 single point on a slab in our DFT code, with a search for lower electronic states, 3 runs (100 to 138 atoms): 64 to 771 s each on 16 vCPUs (AMD EPYC).", "r²SCAN+rVV10 single point on a slab in our DFT code, with a search for lower electronic states, 2 runs (100 to 138 atoms): 253 to 353 s each on 16 vCPUs (AMD EPYC).", "optB88-vdW single point on a slab in our DFT code, with a search for lower electronic states, 2 runs (100 to 138 atoms): 78 to 124 s each on 16 vCPUs (AMD EPYC).", "RPBE single point on a slab in our DFT code, with a search for lower electronic states, 2 runs (100 to 138 atoms): 63 to 112 s each on 16 vCPUs (AMD EPYC).", "searches for saddles and their ends with a learned potential, and not DFT (138 atoms): 29 s on one shared H100.", "rev-vdW-DF2 force constants of an adsorbate by finite differences in our DFT code, 7 runs (138 atoms): 1,045 to 1,589 s each on 16 vCPUs (AMD EPYC)."]}